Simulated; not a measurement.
{"material": "amorphous SiO₂/largely crystalline HfO₂ with an oxide layer of 75% Ti and 25% Yb", "family": "dipole layers between amorphous silica and largely crystalline hafnia", "design": {"dopant": "Ti", "codopant": "Yb", "share": 25}, "added_cations_1e14_per_cm2": {"Ti": 5.44, "Yb": 1.81}, "method": "Learned potentials made this structure. NEP89 quenched the two films, and PET-MAD relaxed them, and then, with every mass set to 25 u, melted the middle of the stack at 5000 K, held it at 3200 K for 4.5 ps, cooled it to 1400 K in 9 ps and then to 100 K, and relaxed it. r²SCAN in VASP at 420 eV (PAW, Γ point, dipole correction) then relaxed it for up to 12 steps, towards 0.12 eV/Å. Atoms tagged 0 stayed where the potentials put them, and those tagged 2 moved as one body. A threshold shift is the vacuum step of a blank, which is the same stack with a layer of HfO₂, less this stack's. The learned potential is poor for open 4f shells, so it melted Lu in place of Yb, and only the DFT relaxation tells the two apart. There Yb is trivalent, with its 4f electrons held in the core, so their levels are left out of the gap. Our DFT code has no PAW file of Eu, Gd or Yb with 4f in the core, so VASP calculated these cells. The undoped ones are our DFT code's.", "check_against_measurements": "This method missed its check: for six elements, differences between mean shifts were 0.32 V off, where 0.25 was allowed and predicting no change gives 0.44. That supports a large change's direction, and not its size. The other quantities are unchecked. Measured with Ti alone, in other stacks: about +0.25 V for 1 nm of its oxide (Maeng et al., Applied Physics Letters 96, 082905, 2010). No measured shift was compared for Yb.", "limits": "There is no silicon channel, gate metal or fixed charge, and the layer was put at the interface by hand. The potentials have no explicit long-range electrostatics. PET-MAD's energies favour large dipoles more than r²SCAN's do, so it probably exaggerates differences between layers. The slab's free faces can set its gap. The melt's height is fixed by an assumed volume for each oxide, which the added thickness mostly repeats.", "note": "This is one small glass. Its step scatters from glass to glass by 0.6 to 1.2 V, depending on the layer, so only the mean of many is a prediction. A state's shares are of its weight inside VASP's PAW spheres, and another division would give other shares.", "zero_of_the_shifts": "The blank only adds HfO₂ to HfO₂, which should shift nothing, yet its vacuum step lies 0.26 ± 0.05 V from that of the stack with no layer, for an unknown cause. So the zero of these shifts is unsure by about that much, and those from the blank were mostly more negative than the measured ones. This layer's mean shift is negative from the blank and positive from the stack with no layer, so the calculation doesn't show which way it moves a threshold.", "threshold_shift_of_all_cells_V": {"mean": -0.087, "standard_error": 0.07, "cells": 126, "mean_from_the_stack_with_no_layer": 0.182}, "r2SCAN": {"vacuum_step_hafnia_less_silica_eV": 0.299, "slab_gap_eV": 2.679, "highest_filled_state_shares": {"O": 0.93, "Si": 0.0, "Hf": 0.07, "Ti": 0.0, "Yb": 0.0}, "lowest_empty_state_shares": {"O": 0.09, "Si": 0.01, "Hf": 0.03, "Ti": 0.85, "Yb": 0.02}, "threshold_shift_V": -1.921, "largest_force_left_eV_per_angstrom": 0.119, "dopants": {"Ti": {"effective_coordination_number": 4.38, "oxygen_bond_angstrom": 1.87, "share_of_its_oxygens_on_Si": 0.17, "share_of_its_oxygens_on_Hf": 0.71}, "Yb": {"effective_coordination_number": 5.83, "oxygen_bond_angstrom": 2.233, "share_of_its_oxygens_on_Si": 0.15, "share_of_its_oxygens_on_Hf": 0.77}}, "Si_O_Si_bridges": 45, "oxygens_on_one_Si": 6, "O_O_bonds": 0}, "structure_from_the_learned_potentials": {"cell_angstrom": [10.5, 10.5, 29.0], "elements": "O Si O Si O O O Si Si Si Si O O O O O O O Si O O O O O O O O Si Si O O O Si Si Si Si O O O O O Si O Si Si O O Si O O O Si Si Si O O Si O O O O O O O O O O Si Si O O Si O O O O Hf O Hf O Hf O O O O O O O Hf O O O O Hf O Hf Hf Hf Hf Hf O O O O O O O O Hf Hf O O O O O O O O Hf Hf O O Hf O Hf O O Hf O Hf O Hf O O Hf O Hf O Hf Hf O Hf O O O O O Ti Ti Ti O O Yb O Ti Ti Ti O O O O O O O O O Yb", "tags": "11100011011101111000110011011101001011001111000111100000000100000100000112211211111112122112122122112222121111211122211212222222211211212212112211111111111111111111111", "positions_angstrom": [[10.366, 3.697, 11.551], [3.486, 1.855, 12.186], [6.56, 2.487, 9.898], [8.991, 2.382, 6.413], [5.299, 9.043, 7.312], [9.316, 6.219, 5.327], [3.578, 5.541, 17.846], [8.777, 0.75, 11.658], [4.609, 7.704, 7.895], [2.418, 3.51, 14.645], [6.371, 2.583, 11.482], [1.731, 10.428, 10.284], [9.418, 9.768, 7.674], [0.336, 0.81, 17.935], [7.162, 5.595, 10.055], [2.621, 7.455, 10.722], [4.108, 5.344, 9.673], [3.86, 3.095, 8.2], [1.38, 1.75, 6.772], [6.755, 5.609, 5.319], [3.154, 3.016, 13.244], [4.769, 7.831, 9.477], [10.026, 8.776, 5.326], [5.055, 3.831, 6.06], [6.224, 4.092, 12.025], [8.64, 0.869, 10.045], [8.08, 2.36, 7.767], [4.058, 6.775, 10.462], [0.407, 4.85, 10.544], [0.592, 6.227, 11.447], [10.437, 7.407, 7.525], [7.811, 2.076, 12.175], [5.292, 5.45, 5.993], [2.692, 6.386, 6.344], [2.676, 0.951, 9.464], [8.342, 5.941, 8.953], [7.392, 6.361, 12.682], [9.721, 5.322, 9.538], [0.071, 2.704, 6.685], [8.96, 0.892, 5.708], [1.762, 4.371, 9.721], [1.262, 10.447, 11.831], [10.396, 0.895, 12.01], [1.031, 7.723, 11.021], [9.948, 10.167, 6.176], [8.339, 5.241, 7.512], [8.464, 3.611, 5.494], [7.539, 1.509, 9.021], [8.172, 10.001, 12.427], [0.972, 8.888, 12.188], [5.144, 1.724, 12.144], [4.161, 2.634, 6.678], [5.199, 0.071, 7.827], [8.218, 5.172, 5.893], [0.951, 0.298, 6.174], [2.693, 2.35, 6.006], [10.4, 7.28, 5.894], [2.547, 5.174, 7.437], [3.906, 0.121, 8.805], [0.026, 8.35, 9.871], [8.208, 7.57, 8.793], [5.4, 6.366, 7.36], [3.919, 6.022, 5.31], [6.625, 0.3, 8.535], [1.715, 1.569, 8.335], [3.143, 2.046, 10.6], [4.995, 1.237, 6.701], [9.597, 8.398, 8.524], [3.162, 4.442, 8.765], [3.12, 7.67, 7.238], [1.366, 6.71, 5.492], [6.51, 5.663, 11.546], [5.655, 2.862, 20.017], [1.949, 9.764, 23.686], [1.95, 6.266, 23.69], [8.198, 1.019, 17.957], [4.568, 4.583, 19.442], [1.948, 2.764, 23.687], [9.777, 8.039, 19.552], [8.753, 4.119, 14.038], [7.066, 2.751, 18.388], [5.769, 4.289, 17.821], [3.224, 2.982, 19.142], [0.904, 4.564, 18.278], [5.651, 9.918, 20.049], [4.354, 4.516, 21.677], [6.486, 4.928, 14.911], [9.604, 4.522, 21.676], [3.1, 8.015, 23.262], [2.926, 0.78, 17.764], [2.658, 8.211, 17.047], [9.608, 8.014, 21.677], [4.205, 9.77, 15.347], [3.097, 1.015, 23.259], [6.875, 1.017, 21.873], [7.028, 2.923, 14.546], [0.514, 9.764, 22.157], [5.765, 6.266, 22.161], [1.718, 6.388, 17.716], [9.376, 0.827, 19.61], [9.601, 1.021, 21.674], [1.629, 4.516, 21.872], [9.64, 9.768, 23.625], [9.638, 2.769, 23.626], [5.7, 6.369, 19.953], [9.642, 6.266, 23.632], [6.655, 8.589, 14.341], [5.072, 6.832, 15.459], [4.781, 4.896, 16.097], [1.556, 2.551, 17.956], [6.879, 4.518, 21.871], [10.057, 6.081, 19.997], [6.553, 0.901, 14.737], [8.577, 4.476, 18.215], [4.35, 1.016, 21.676], [7.201, 6.266, 23.69], [4.391, 9.767, 23.634], [5.54, 1.384, 17.905], [9.359, 1.25, 16.36], [8.346, 1.017, 23.258], [2.518, 0.6, 12.661], [4.391, 6.264, 23.63], [8.35, 8.015, 23.261], [1.634, 8.015, 21.871], [3.097, 4.514, 23.261], [7.198, 2.768, 23.688], [6.881, 8.015, 21.872], [5.761, 2.767, 22.16], [7.2, 9.765, 23.687], [4.277, 0.986, 19.493], [8.328, 6.716, 15.431], [5.762, 9.765, 22.162], [2.99, 10.007, 19.884], [0.321, 9.824, 20.053], [0.511, 2.766, 22.157], [0.382, 2.622, 19.857], [8.348, 4.517, 23.26], [1.626, 1.015, 21.87], [1.777, 9.638, 18.451], [0.514, 6.267, 22.161], [8.395, 2.662, 19.907], [6.498, 8.276, 19.326], [4.356, 8.022, 21.679], [4.388, 2.766, 23.629], [5.12, 3.017, 15.298], [8.217, 7.527, 18.153], [5.554, 8.602, 17.657], [9.184, 7.979, 16.633], [4.374, 8.356, 16.309], [9.761, 4.274, 19.578], [2.543, 2.5, 15.929], [0.047, 6.548, 16.538], [4.402, 1.193, 16.137], [7.853, 2.856, 16.313], [7.628, 10.037, 14.238], [9.949, 3.064, 13.275], [6.856, 6.722, 14.415], [9.172, 1.58, 14.319], [10.462, 2.882, 16.59], [1.4, 7.603, 19.179], [8.876, 9.679, 15.641], [8.274, 9.467, 19.777], [2.981, 4.928, 15.152], [10.347, 8.866, 17.679], [0.856, 3.646, 14.203], [5.072, 6.462, 11.675], [9.372, 4.725, 16.227]]}, "structure_after_r2SCAN": {"cell_angstrom": [10.5, 10.5, 29.0], "elements": "O Si O Si O O O Si Si Si Si O O O O O O O Si O O O O O O O O Si Si O O O Si Si Si Si O O O O O Si O Si Si O O Si O O O Si Si Si O O Si O O O O O O O O O O Si Si O O Si O O O O Hf O Hf O Hf O O O O O O O Hf O O O O Hf O Hf Hf Hf Hf Hf O O O O O O O O Hf Hf O O O O O O O O Hf Hf O O Hf O Hf O O Hf O Hf O Hf O O Hf O Hf O Hf Hf O Hf O O O O O Ti Ti Ti O O Yb O Ti Ti Ti O O O O O O O O O Yb", "tags": "11100011011101111000110011011101001011001111000111100000000100000100000112211211111112122112122122112222121111211122211212222222211211212212112211111111111111111111111", "positions_angstrom": [[10.579, 3.622, 11.465], [3.558, 1.867, 12.16], [6.61, 2.488, 9.934], [8.991, 2.382, 6.413], [5.299, 9.043, 7.312], [9.316, 6.219, 5.327], [4.25, 5.47, 17.764], [8.879, 0.77, 11.647], [4.609, 7.704, 7.895], [2.776, 3.625, 14.652], [6.432, 2.565, 11.527], [1.823, 10.374, 10.273], [9.418, 9.768, 7.674], [0.982, 0.74, 17.768], [7.147, 5.584, 10.019], [2.646, 7.422, 10.718], [4.125, 5.336, 9.662], [3.86, 3.095, 8.2], [1.38, 1.75, 6.772], [6.755, 5.609, 5.319], [3.286, 3.09, 13.16], [4.78, 7.822, 9.474], [10.026, 8.776, 5.326], [5.055, 3.831, 6.06], [6.294, 4.086, 12.032], [8.661, 0.871, 10.037], [8.08, 2.36, 7.767], [4.091, 6.758, 10.471], [0.443, 4.859, 10.505], [0.603, 6.224, 11.421], [10.437, 7.407, 7.525], [7.873, 2.039, 12.212], [5.292, 5.45, 5.993], [2.692, 6.386, 6.344], [2.691, 0.96, 9.461], [8.342, 5.941, 8.953], [7.524, 6.338, 12.602], [9.711, 5.302, 9.544], [0.071, 2.704, 6.685], [8.96, 0.892, 5.708], [1.776, 4.396, 9.674], [1.339, 10.433, 11.812], [10.51, 0.906, 11.878], [1.058, 7.72, 11.013], [9.948, 10.167, 6.176], [8.339, 5.241, 7.512], [8.464, 3.611, 5.494], [7.548, 1.508, 9.031], [8.388, 9.977, 12.428], [1.033, 8.88, 12.183], [5.196, 1.67, 12.098], [4.161, 2.634, 6.678], [5.199, 0.071, 7.827], [8.218, 5.172, 5.893], [0.951, 0.298, 6.174], [2.693, 2.35, 6.006], [10.4, 7.28, 5.894], [2.547, 5.174, 7.437], [3.906, 0.121, 8.805], [0.044, 8.352, 9.862], [8.208, 7.57, 8.793], [5.4, 6.366, 7.36], [3.919, 6.022, 5.31], [6.625, 0.3, 8.535], [1.715, 1.569, 8.335], [3.159, 2.063, 10.583], [4.995, 1.237, 6.701], [9.597, 8.398, 8.524], [3.162, 4.442, 8.765], [3.12, 7.67, 7.238], [1.366, 6.71, 5.492], [6.553, 5.646, 11.535], [6.384, 2.797, 19.854], [2.719, 9.709, 23.488], [2.72, 6.211, 23.492], [8.841, 0.938, 17.832], [5.253, 4.498, 19.312], [2.717, 2.708, 23.488], [10.481, 7.986, 19.361], [9.137, 4.118, 13.821], [7.748, 2.698, 18.251], [6.395, 4.176, 17.673], [3.92, 2.913, 19.012], [1.622, 4.535, 18.191], [6.389, 9.865, 19.842], [5.124, 4.461, 21.478], [7.246, 4.91, 15.171], [10.374, 4.467, 21.477], [3.87, 7.96, 23.063], [3.552, 0.764, 17.622], [3.365, 8.127, 16.858], [10.377, 7.959, 21.479], [4.714, 9.827, 15.198], [3.866, 0.959, 23.06], [7.645, 0.962, 21.675], [7.565, 2.899, 14.501], [1.284, 9.709, 21.958], [6.535, 6.211, 21.962], [2.401, 6.31, 17.492], [10.07, 0.745, 19.457], [10.37, 0.966, 21.476], [2.399, 4.461, 21.674], [10.41, 9.713, 23.426], [10.408, 2.713, 23.428], [6.443, 6.304, 19.768], [10.412, 6.211, 23.434], [7.058, 8.528, 14.574], [5.565, 6.69, 15.248], [5.347, 4.848, 16.051], [2.184, 2.502, 17.89], [7.649, 4.462, 21.672], [10.664, 6.048, 19.789], [7.083, 0.89, 14.764], [9.194, 4.458, 18.051], [5.12, 0.96, 21.478], [7.971, 6.21, 23.491], [5.161, 9.712, 23.436], [6.179, 1.357, 17.72], [9.997, 1.215, 16.278], [9.116, 0.961, 23.06], [2.566, 0.635, 12.652], [5.161, 6.208, 23.431], [9.12, 7.96, 23.062], [2.404, 7.96, 21.672], [3.866, 4.458, 23.062], [7.968, 2.713, 23.489], [7.651, 7.959, 21.674], [6.531, 2.712, 21.962], [7.97, 9.709, 23.489], [4.98, 0.903, 19.328], [9.056, 6.774, 15.103], [6.532, 9.71, 21.963], [3.746, 9.879, 19.658], [1.058, 9.756, 19.851], [1.281, 2.711, 21.959], [1.101, 2.546, 19.705], [9.118, 4.461, 23.062], [2.395, 0.96, 21.671], [2.486, 9.562, 18.262], [1.283, 6.212, 21.962], [9.13, 2.606, 19.715], [7.179, 8.2, 19.14], [5.126, 7.966, 21.481], [5.158, 2.71, 23.43], [5.619, 3.074, 15.038], [8.89, 7.503, 17.937], [6.211, 8.483, 17.466], [9.874, 7.931, 16.44], [5.056, 8.348, 16.07], [10.439, 4.239, 19.382], [3.049, 2.515, 15.812], [0.666, 6.44, 16.409], [4.96, 1.224, 15.998], [8.473, 2.774, 16.202], [8.058, 9.95, 14.291], [10.439, 3.093, 13.246], [7.391, 6.643, 14.416], [9.734, 1.639, 14.221], [11.019, 2.871, 16.594], [2.055, 7.506, 18.958], [9.487, 9.69, 15.486], [9.0, 9.403, 19.602], [3.441, 4.981, 15.199], [11.063, 8.814, 17.455], [1.188, 3.91, 14.317], [5.118, 6.441, 11.668], [9.899, 4.698, 16.033]]}, "run_times": ["melt and quench of 2 cells with the learned potential PET-MAD, 64 runs (167 atoms): 2,597 to 5,814 s each on 4 vCPUs (AMD EPYC, Intel Xeon).", "r²SCAN relaxation in VASP, 128 runs (167 atoms): 1,083 to 16,173 s each on 16 vCPUs (AMD EPYC, Intel Xeon).", "HSE06 single point in VASP, 4 runs (167 atoms): 1,856 to 2,210 s each on 16 vCPUs (AMD EPYC, Intel Xeon)."]}